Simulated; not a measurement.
{"formula": "Sc2HfNi4Si4", "space_group": "Immm", "property": "optical response and colour of a metal", "method": {"name": "r²SCAN", "program": "dft", "known_error": "In our tests on 21 metals, its reflectance near 633 nm missed the measured one by 4 percentage points in the median, but by 19 to 28 in copper, TiN and AuAl₂, and in an earlier test by 38 in VN."}, "notes": ["The spectrum is that of independent particles, without local fields or spin–orbit coupling. The free electrons' damping isn't calculated, but taken as 0.1 eV. The transitions between bands are smeared by 0.1 eV, and their lifetimes, which would smooth peaks and dips, are left out.", "A reflectance is a flat surface's at normal incidence, and the colour is that of its mirror reflection in daylight. They and ε are means over polarisations. The film is free-standing and has that mean ε, and the sunlight is AM1.5G. The sphere is far smaller than the wavelength, and a value for a range is a mean over photon energy.", "The lowest plasmon is taken as the first energy at which ε₁ rises through zero with an ε₂ under 2, or under 5 if that zero is sharp. The strongest peak of energy loss can lie far higher. Over 8 eV ε₁ often grazes zero, so the plasmon can be many eV wide, and another zero could have counted. Its energy hasn't been tested against measurement."], "values": {"unscreened_plasma_energy_of_free_electrons_eV": 2.85, "least_unscreened_plasma_energy_over_polarisations_eV": 2.29, "polarisation_of_plasmon_and_onset": "along a", "lowest_plasmon_eV": 18.11, "interband_onset_eV": null, "reflectance_percent": {"450 nm": 44, "550 nm": 50, "633 nm": 50, "650 nm": 50}, "permittivity_at_633_nm": {"ε1": 4.7, "ε2": 19}, "interband_ε2": {"0.5 eV": 34, "0.75 eV": 24, "1 eV": 28, "1.25 eV": 28, "1.5 eV": 24, "2 eV": 19, "3 eV": 14, "5 eV": 10}, "colour_CIELAB": {"L*": 76, "a*": -3, "b*": 5, "C*": 5}, "sunlight_absorbed_by_an_opaque_piece_percent": 48, "daylight_through_a_10_nm_film_percent": 24, "width_of_hyperbolic_range_eV": 0.0, "absorption_of_a_small_sphere_in_water_um2_per_um3": {"400 to 700 nm": 15, "700 to 1350 nm": 4.9}, "mean_interband_ε2_from_800_to_2500_nm": 27}, "structure": {"cell": {"a": 3.816, "b": 6.388, "c": 12.574}, "sites": [["Sc", "4i", 0, 0, 0.3739], ["Hf", "2b", 0, 0.5, 0.5], ["Ni", "8l", 0, 0.1966, 0.1771], ["Si", "4g", 0, 0.3049, 0], ["Si", "4j", 0.5, 0, 0.2181]], "relaxed_in": "r²SCAN", "starting_structure": "a calculated one from the Open Quantum Materials Database"}, "ground_state": {"method": "r²SCAN", "program": "dft", "energy_above_hull_meV_per_atom": 15, "magnetic_order": "none"}, "notes_on_the_results": {"notes": ["The free electrons' plasma energy is 2.85 eV (3.6 along a, 2.3 along b and 2.5 along c). The plasmon is given for light polarised along a, where the crystal conducts best. That polarisation's ε₁ first rises through zero at 0.79 eV, but with an ε₂ of 18 that is too damped to count as a plasmon. The lowest zero that is sharp, or has little loss, is the plasmon at 18.11 eV.", "For light polarised along a, the ε₂ of the transitions between bands is already over 1 at 0.3 eV, the lowest energy that is looked at, so no onset is given. A clear window, in which it stays under 1 just above the plasmon, is looked for only where the plasmon lies under 5 eV.", "At 633 nm, depending on the polarisation, it reflects 46% along a, 49% along b and 54% along c, a contrast of 8 points.", "The absorption of a small sphere of it in water has no strong, clear peak between 0.5 and 5 eV, but rises to 43 μm² per μm³ by 5 eV. The sphere's plasmon needs ε₁ near −3.5 and a small ε₂.", "From 5.19 eV to 6.31 eV, ε₁ is negative for one polarisation and positive for another, and that is the widest of several such stretches. But to count as hyperbolic it has to be larger in size than ε₂ in both, and no such range is 0.05 eV wide. Within that stretch it comes nearest at 5.56 eV, where ε is −1.7 + 9.9i along a, 0.72 + 8.7i along b and −0.06 + 8.8i along c."]}, "run_times": {"this_property": ["r²SCAN single point with independent-particle optics (11 atoms, 432 k-points, 152 bands, k·p interpolation between the k-points): 2.4 min on 4 vCPUs (AMD EPYC)."]}}